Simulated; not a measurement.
{"formula": "AgV4Se8", "space_group": "C2/m", "property": "orbital make-up of the electronic states", "method": {"name": "r²SCAN, with Löwdin's projections of the states", "program": "our DFT code", "known_error": "In our tests on 61 crystals, our DFT code and VASP agreed within 0.05 eV on a centre and 1 point on a share nine times in ten, but another choice of orbitals often changes a share by 10 to 60% of itself, and typically moves a centre by 0.1 eV, or by 0.3 for an early metal's d and 0.7 for a metal's p."}, "notes": ["Our DFT code projects the states on free atoms' orbitals, made orthogonal by Löwdin's method, and our own script averages over energy, so counts and shares are approximate.", "A shell's centre is the mean energy of the middle 80% of its filled states, over all its element's atoms, and its marks are the means around their 10% and 90% points. Its count includes its share of the bonds, so a formally empty shell has one too.", "Energies are from the Fermi level, and states are counted down to −12 eV, or −17 for V 3d and Se 4p. A shell may have gaps between its marks, so its centre is a mean and needn't be a level. Weight in a distant band can pull a mark far out, and the centre too.", "Densities of states are of both spins, and are converged to about 5%, except beside narrow peaks and in dips. Those at the Fermi level are averaged over about 0.1 eV, so beside a steep edge they take in its tail.", "The rest of the states lies in shells that aren't named, such as most elements' outer s, or in no orbital, as between the atoms. Most metals' empty p shells aren't projected on, so their neighbours' counts and shares take in part of that weight.", "These states are calculated without spin–orbit coupling, which would split Se 4p.", "The remaining notes are on the crystal's structure and ground state.", "Without a U, r²SCAN can turn an insulating sulfide or selenide with moments into a metal, as r²SCAN did GaV₄S₈ in our tests, though most such metals had no gap in HSE06 either.", "r²SCAN can give a metal moments that are too large, or that the real one lacks, and can choose the wrong order."], "caution": "The crystal's structure or ground state is in some doubt; see the notes after the results.", "values": {"filled_shells": {"Ag 4d": {"electrons_per_atom": 9.7, "centre_eV": -4.07, "lower_mark_eV": -5.1, "upper_mark_eV": -2.4}, "V 3d": {"electrons_per_atom": 3.7, "centre_eV": -2.16, "lower_mark_eV": -5.3, "upper_mark_eV": -0.5}, "Se 4p": {"electrons_per_atom": 4.5, "centre_eV": -3.07, "lower_mark_eV": -5.1, "upper_mark_eV": -1.1}}, "states_at_the_fermi_level_per_eV_per_atom": 0.27, "mean_states_per_eV_per_atom_in_ranges_from_the_fermi_level": {"−1.5 to 0 eV": 0.6, "−0.3 to 0 eV": 0.36, "0 to 0.3 eV": 0.42, "0 to 1.5 eV": 0.55}, "shares_at_the_fermi_level_percent": {"Se 4p": 54, "V 3d": 37, "Ag 4d": 6, "the rest": 3}, "states_at_the_fermi_level_per_eV_per_atom_of_its_element": {"Ag 4d": 0.19, "V 3d": 0.32, "Se 4p": 0.23}}, "structure": {"cell": {"a": 12.192, "b": 7.121, "c": 8.693, "beta": 132.16}, "sites": [["Ag", "2a", 0, 0, 0], ["V", "4h", 0, 0.2826, 0.5], ["V", "4i", 0.2642, 0, 0.4866], ["Se", "4i", 0.0102, 0, 0.6975], ["Se", "4i", 0.4606, 0, 0.2479], ["Se", "8j", 0.2253, 0.2594, 0.2713]], "relaxed_in": "r²SCAN", "starting_structure": "a calculated one from the Alexandria database"}, "ground_state": {"method": "r²SCAN", "program": "our DFT code", "energy_above_hull_meV_per_atom": 5, "magnetic_order": "antiferromagnetic", "kind_of_order_is_decided_in_this_method": false}, "notes_on_the_results": {"notes": ["Within 1.5 eV of the Fermi level the density of states, per eV and atom and averaged over about 0.1 eV, is highest (0.93) at +0.95 eV. Within 1.5 eV of the Fermi level it is lowest (0.24) at +0.05 eV.", "The remaining notes are on the crystal's structure and ground state.", "The magnetic order is undecided, since the lowest states are too close to rank with confidence."]}, "run_times": {"this_property": ["Our DFT code, r²SCAN single point with density of states (26 atoms, 108 k-points, 605-point k-mesh for the density of states, spin-polarised): 3.8 min on 16 vCPUs (AMD EPYC)."]}}